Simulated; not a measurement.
{"formula": "KNaNdNbO5", "space_group": "P4/nmm", "property": "phonon spectrum", "method": {"name": "harmonic phonons by finite displacements in r²SCAN", "program": "Our DFT code for the forces and phonopy 4.13 for the interpolation, with our own scripts for the force constants and sums", "known_error": "In our tests of r²SCAN on insulators without moments, the highest optical frequency at Γ, without any longitudinal shift, was typically 1.3% from the measured one (91 crystals) and the entropy at 298 K 1.2% (62), with nine in ten within about 6 and 4%, but one soft polar mode was 30% too low."}, "notes": ["The force constants are from frozen waves at 8 distinct wavevectors, on a superlattice that is at least 16 Å across.", "The LO–TO splitting is from Born charges and ε∞ found by perturbation theory in our DFT code with r²SCAN.", "The optical frequencies at Γ are without the shift of the longitudinal modes.", "The sums over the modes are given whether or not the crystal survives to each temperature, and leave out anharmonicity and thermal expansion.", "The sums also lack the part of the 4f electrons that are held in the core.", "An instability between the calculated wavevectors could be missed, as could a weak one to a uniform strain.", "The Debye temperature is that of a Debye spectrum with the same mean frequency, and can lie far from the usual one, which rests on the sound waves.", "The dispersion's lines are in the reciprocal axes of the conventional cell, and run from Γ up to the wave that doubles the primitive cell. A point with * is interpolated, which is least sure for the lowest branches, and can make a real mode imaginary. At ζ = 0 the longitudinal modes have their shift for that direction.", "Our tests of these vibrations against measurement had no crystal with a partly filled 4f shell in the core.", "The remaining notes are on the crystal's structure and ground state.", "Nd is calculated as trivalent, with its 4f electrons held in the core, so their moment and levels are left out. Its PAW file is pslibrary's, regenerated with an added f projector that was set by agreement with VASP.", "The gap in r²SCAN is usually too narrow, but the 4f levels that are left out, above all Pr's and Tb's, can really lie inside a wide gap, and make the real one narrower still."], "values": {"has_imaginary_modes": false, "highest_frequency_cm-1": 850, "optical_frequencies_at_gamma_cm-1": [66, 78, 95, 95, 102, 102, 118, 126, 126, 149, 149, 156, 156, 156, 163, 177, 177, 188, 192, 192, 206, 241, 247, 250, 250, 250, 269, 269, 271, 286, 286, 351, 351, 362, 362, 398, 398, 400, 433, 481, 492, 531, 551, 579, 579, 591, 591, 715, 735, 809, 809], "highest_longitudinal_frequency_at_gamma_cm-1": 850, "frequencies_at_zone_boundary_cm-1": {"M": [31, 31, 87, 87, 103, 103, 113, 113, 117, 117, 143, 143, 150, 150, 154, 154, 167, 167, 172, 172, 204, 204, 247, 247, 247, 247, 273, 273, 275, 275, 276, 276, 278, 278, 373, 373, 389, 389, 396, 396, 467, 467, 473, 473, 564, 564, 599, 599, 631, 631, 700, 700, 802, 802], "Z": [42, 42, 71, 71, 74, 76, 102, 104, 104, 114, 120, 120, 150, 150, 154, 154, 156, 166, 169, 169, 177, 206, 206, 218, 249, 250, 254, 254, 259, 261, 261, 270, 300, 300, 340, 340, 368, 368, 396, 396, 441, 441, 483, 491, 531, 550, 579, 579, 590, 590, 738, 746, 810, 850], "A": [59, 59, 59, 59, 104, 104, 112, 112, 118, 118, 130, 130, 142, 142, 153, 153, 164, 164, 192, 192, 219, 219, 229, 229, 246, 246, 259, 259, 275, 275, 289, 289, 302, 302, 370, 370, 372, 372, 409, 409, 467, 467, 472, 472, 567, 567, 595, 595, 628, 628, 700, 700, 804, 804], "R": [60, 60, 77, 77, 85, 85, 97, 97, 116, 116, 118, 118, 153, 153, 169, 169, 181, 181, 189, 189, 208, 208, 213, 213, 239, 239, 252, 252, 255, 255, 265, 265, 328, 328, 347, 347, 373, 373, 394, 394, 445, 445, 512, 512, 535, 535, 557, 557, 646, 646, 720, 720, 811, 811], "X": [62, 62, 68, 68, 78, 78, 112, 112, 118, 118, 128, 128, 155, 155, 159, 159, 182, 182, 185, 185, 207, 207, 227, 227, 247, 247, 247, 247, 254, 254, 259, 259, 322, 322, 332, 332, 374, 374, 401, 401, 445, 445, 511, 511, 535, 535, 557, 557, 670, 670, 713, 713, 805, 805]}, "dispersion_cm-1": {"(ζ, 0, 0)": {"ζ = 0": [0, 0, 0, 66, 78, 95, 95, 102, 103, 118, 126, 126, 149, 149, 156, 156, 163, 177, 177, 186, 188, 192, 192, 206, 241, 247, 250, 250, 261, 269, 269, 271, 286, 294, 351, 351, 362, 398, 398, 400, 433, 453, 481, 492, 531, 551, 579, 591, 591, 691, 715, 735, 809, 809], "ζ = 1/4*": [39, 39, 66, 66, 82, 90, 104, 107, 112, 112, 123, 125, 149, 158, 161, 162, 173, 178, 184, 192, 193, 196, 205, 210, 241, 242, 246, 253, 256, 264, 265, 272, 303, 305, 345, 347, 364, 381, 389, 422, 426, 454, 489, 504, 535, 537, 569, 579, 625, 690, 713, 726, 807, 807], "ζ = 1/2": [62, 62, 68, 68, 78, 78, 112, 112, 118, 118, 128, 128, 155, 155, 159, 159, 182, 182, 185, 185, 207, 207, 227, 227, 247, 247, 247, 247, 254, 254, 259, 259, 322, 322, 332, 332, 374, 374, 401, 401, 445, 445, 511, 511, 535, 535, 557, 557, 670, 670, 713, 713, 805, 805]}, "(ζ, ζ, 0)": {"ζ = 0": [0, 0, 0, 66, 78, 95, 95, 102, 103, 118, 126, 126, 149, 149, 156, 156, 163, 177, 177, 186, 188, 192, 192, 206, 241, 247, 250, 250, 261, 269, 269, 271, 286, 294, 351, 351, 362, 398, 398, 400, 433, 453, 481, 492, 531, 551, 579, 591, 591, 691, 715, 735, 809, 809], "ζ = 1/4": [49, 59, 60, 73, 100, 102, 103, 105, 111, 113, 118, 125, 153, 154, 156, 157, 175, 176, 189, 193, 196, 216, 224, 225, 229, 244, 245, 254, 261, 264, 270, 276, 280, 314, 333, 370, 372, 378, 411, 416, 421, 466, 476, 518, 518, 550, 572, 608, 615, 675, 709, 718, 805, 806], "ζ = 1/2": [31, 31, 87, 87, 103, 103, 113, 113, 117, 117, 143, 143, 150, 150, 154, 154, 167, 167, 172, 172, 204, 204, 247, 247, 247, 247, 273, 273, 275, 275, 276, 276, 278, 278, 373, 373, 389, 389, 396, 396, 467, 467, 473, 473, 564, 564, 599, 599, 631, 631, 700, 700, 802, 802]}, "(0, 0, ζ)": {"ζ = 0": [0, 0, 0, 66, 95, 95, 102, 102, 113, 118, 126, 126, 149, 149, 156, 156, 156, 163, 177, 177, 188, 192, 192, 214, 241, 250, 250, 250, 269, 269, 271, 271, 286, 286, 351, 351, 362, 362, 398, 398, 433, 448, 481, 492, 531, 551, 579, 579, 591, 591, 735, 750, 809, 850], "ζ = 1/4*": [26, 26, 48, 70, 83, 83, 105, 105, 110, 116, 123, 123, 149, 149, 155, 155, 156, 164, 171, 171, 185, 201, 201, 213, 246, 249, 252, 252, 265, 265, 266, 271, 293, 293, 345, 345, 365, 365, 397, 397, 436, 446, 482, 492, 531, 551, 579, 579, 591, 591, 737, 748, 810, 850], "ζ = 1/2": [42, 42, 71, 71, 74, 76, 102, 104, 104, 114, 120, 120, 150, 150, 154, 154, 156, 166, 169, 169, 177, 206, 206, 218, 249, 250, 254, 254, 259, 261, 261, 270, 300, 300, 340, 340, 368, 368, 396, 396, 441, 441, 483, 491, 531, 550, 579, 579, 590, 590, 738, 746, 810, 850]}}, "density_of_states": {"bin_width_cm-1": 50, "percent_of_modes": [1, 10, 12, 15, 12, 11, 5, 7, 4, 4, 4, 4, 3, 1, 4, 0, 4]}, "mean_frequency_cm-1": 309, "mean_frequency_by_element_cm-1": {"K": 103, "Na": 233, "Nd": 133, "Nb": 276, "O": 407}, "debye_temperature_of_the_mean_frequency_K": 593, "widest_gap_cm-1": 52, "branch_groups": [{"branches": 50, "range_cm-1": [0, 691], "kinetic_energy_percent": {"O": 53, "K": 12, "Na": 12, "Nd": 12, "Nb": 11}}, {"branches": 2, "range_cm-1": [700, 750], "kinetic_energy_percent": {"O": 89, "Nb": 11}}, {"branches": 2, "range_cm-1": [802, 850], "kinetic_energy_percent": {"O": 91}}], "zero_point_energy_meV_per_atom": 57.5, "vibrational_free_energy_meV_per_atom": {"50 K": 57, "100 K": 55, "200 K": 43, "298 K": 22, "600 K": -78, "1000 K": -267}, "vibrational_entropy_J_per_K_mol_atoms": {"50 K": 2.1, "100 K": 6.9, "200 K": 16.2, "298 K": 23.6, "600 K": 39.1, "1000 K": 51.3}, "isochoric_heat_capacity_J_per_K_mol_atoms": {"50 K": 4.2, "100 K": 10.0, "200 K": 16.9, "298 K": 20.2, "600 K": 23.5, "1000 K": 24.4}, "isochoric_specific_heat_at_298_K_J_per_g_K": 0.478, "mean_on_site_force_constant_N_per_m": {"K": 30, "Na": 77, "Nd": 193, "Nb": 637, "O": 193}, "rms_displacement_along_one_axis_at_298_K_Å": {"K": 0.163, "Na": 0.094, "Nd": 0.075, "Nb": 0.069, "O": 0.098}, "rms_displacement_along_one_axis_at_0_K_Å": {"K": 0.07, "Na": 0.058, "Nd": 0.033, "Nb": 0.033, "O": 0.06}, "rms_displacement_by_axis_at_298_K_Å": {"K": {"c": 0.216, "perpendicular to c": 0.128}, "Na": {"c": 0.093, "perpendicular to c": 0.094}, "Nd": {"c": 0.084, "perpendicular to c": 0.07}, "Nb": {"c": 0.067, "perpendicular to c": 0.071}, "O": {"c": 0.111, "perpendicular to c": 0.091}}}, "structure": {"origin_choice": 2, "cell": {"a": 5.736, "c": 8.247}, "sites": [["K", "2a", 0.75, 0.25, 0], ["Na", "2c", 0.25, 0.25, 0.2413], ["Nd", "2b", 0.75, 0.25, 0.5], ["Nb", "2c", 0.25, 0.25, 0.7439], ["O", "2c", 0.25, 0.25, 0.9667], ["O", "8j", 0.0199, 0.0199, 0.6725]], "relaxed_in": "r²SCAN", "starting_structure": "a calculated one from the Materials Project"}, "ground_state": {"method": "r²SCAN", "program": "our DFT code", "energy_above_hull_meV_per_atom": 0, "magnetic_order_without_4f_moments": "none"}, "notes_on_the_results": {"notes": ["The zone's boundary is listed only where a wave doubles the cell. The softest mode there has 64% of its kinetic energy on K and 20% on O, and moves the atoms mostly along c. K moves furthest."]}, "run_times": {"this_property": ["Our DFT code, r²SCAN single point, 15 runs (18 atoms, 32 k-points): 14 to 25 s each on 4 vCPUs (AMD EPYC), summing to 5.3 min.", "Our DFT code, r²SCAN single point, 49 runs: from 13 s (36 atoms, 16 k-points) to 40 s (72 atoms, 8 k-points) on 16 vCPUs (AMD EPYC), summing to 18 min.", "Our DFT code, r²SCAN DFPT permittivity and Born charges with their ground state (18 atoms, 36 k-points): 47 s on 16 vCPUs (AMD EPYC).", "phonopy, phonon spectrum and thermal properties from given force constants (18 atoms): 3 s on 4 vCPUs (AMD EPYC).", "phonopy, phonon density of states from given force constants (18 atoms): 2 s on 4 vCPUs (AMD EPYC).", "phonopy, phonon dispersion from given force constants (18 atoms): 2 s on 4 vCPUs (AMD EPYC).", "Together these used 5.3 vCPU-hours."]}}